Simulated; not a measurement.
{"formula": "TiRhIn", "space_group": "P-62m", "property": "plasma frequency and Fermi velocity", "method": {"name": "r²SCAN", "program": "The DFT code and BoltzTraP2 26.3.1", "known_error": "In our tests on 28 metals, its plasma frequencies missed the measured ones by 13% in the median and were mostly too high, most of all in the magnets Fe and FeSn, at 1.7 and 2.6 times the measured."}, "notes": ["BoltzTraP2 interpolated the bands from 234 irreducible k-points. The sums over the Fermi surface are at 300 K, without spin–orbit coupling, averaged over magnetic domains. The plasma frequency is Drude's, unscreened. All electrons are taken to have one mean free path λ, which isn't calculated. Correlations that make electrons heavier are left out.", "These are the figures of the magnetic order that is given, and can change much with that order."], "caution": "The crystal's structure or ground state is in some doubt; see the notes after the results.", "values": {"plasma_frequency_eV": 1.84, "rms_fermi_velocity_1e5_m_per_s": 2.51, "resistivity_times_mean_free_path_1e-16_ohm_m2": 39.6, "lowest_plasma_frequency_eV": 1.68, "highest_plasma_frequency_eV": 2.13, "resistivity_times_mean_free_path_along_best_axis_1e-16_ohm_m2": 31.4, "resistivity_times_mean_free_path_along_worst_axis_1e-16_ohm_m2": 45.5, "spin_polarisation_of_current_percent": 4}, "structure": {"cell": {"a": 7.583, "c": 3.049}, "sites": [["Ti", "3f", 0.3808, 0, 0], ["Rh", "1a", 0, 0, 0], ["Rh", "2d", "1/3", "2/3", 0.5], ["In", "3g", 0.7102, 0, 0.5]], "relaxed_in": "r²SCAN", "starting_structure": "a calculated one from the Alexandria database"}, "ground_state": {"method": "r²SCAN", "program": "dft", "energy_above_hull_meV_per_atom": 83, "magnetic_order": "ferromagnetic", "kind_of_order_is_decided_in_this_method": false}, "notes_on_the_results": {"notes": ["The plasma frequency is 1.68 eV in the ab plane and 2.13 along c, with a root mean square of 1.84.", "The resistivity times λ is 45.5 × 10⁻¹⁶ Ω m² in the ab plane and 31.4 along c, with a harmonic mean of 39.6.", "The mean plasma frequency is 1.32 eV for the majority spin and 1.28 eV for the minority spin, which add in squares. In these sums the two spins have 0.17 and 0.17 states per eV and atom, with root-mean-square velocities of 2.56 and 2.46 × 10⁵ m/s. With one relaxation time, the current's spin polarisation is 4%, in favour of the majority spin.", "The remaining notes are on the crystal's structure and ground state.", "The magnetic order is undecided, since the lowest states are too close to rank with confidence. DFT often gives a metal weak moments that the real one lacks, so this one's may not be real.", "In its magnetic order, a distortion strains the crystal by up to 1.6% and shifts atoms by up to 0.05 Å, which is averaged out in the structure that is given."]}, "run_times": {"this_property": ["r²SCAN single point with band energies, 3 runs (9 atoms, 768 k-points, spin-polarised): from 50 s (bands at 93 k-points) to 92 s (bands at 320 k-points) on 16 vCPUs (Intel Xeon), summing to 3.6 min.", "BoltzTraP2, band interpolation and Boltzmann transport, 2 runs (9 atoms, 13 bands): 4 s (93 irreducible k-points) and 6 s (234 irreducible k-points) on 4 vCPUs (AMD EPYC).", "Together these used 59 vCPU-minutes."]}}